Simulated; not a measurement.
{"formula": "ZrVSe4", "space_group": "C2/m", "property": "Bader charges", "method": {"name": "r²SCAN+rVV10, with Bader's analysis of the density", "program": "our DFT code", "known_error": "In our tests on over 100 crystals, our DFT code's and VASP's mean charges of an element differed by 0.01 e in the median, and by about 0.3 e at most, in perchlorates, where our DFT code's match a calculation with all the electrons."}, "notes": ["Sites are numbered by element in the order of the structure's list, and are given only where an element's atoms differ by 0.05 e or more.", "A Bader charge is not an oxidation state: in a salt it's usually smaller, and in an alloy it also counts how the atoms share the space.", "Our own script averages the atoms' charges, and gives any maximum of the density on a bond between two like atoms of a non-metal or metalloid to those atoms.", "Electrons between the atoms, as in an electride, count as an atom's unless the density has a maximum there.", "The remaining notes are on the crystal's structure and ground state.", "Without a U, r²SCAN+rVV10 can turn an insulating sulfide or selenide with moments into a metal, as r²SCAN did GaV₄S₈ in our tests, though most such metals had no gap in HSE06 either.", "r²SCAN+rVV10 can give a metal moments that are too large, or that the real one lacks, and can choose the wrong order."], "caution": "The crystal's structure or ground state is in some doubt; see the notes after the results.", "values": {"mean_charges_e": {"Zr": 1.97, "V": 1.43, "Se": -0.85}, "charges_of_unlike_sites_e": {"Se1": -0.82, "Se2": -0.88}, "mean_basin_volumes_Å3": {"Zr": 13.0, "V": 10.2, "Se": 28.8}}, "structure": {"cell": {"a": 13.745, "b": 3.616, "c": 6.25, "beta": 116.8}, "sites": [["Zr", "2a", 0, 0, 0], ["V", "2d", 0, 0.5, 0.5], ["Se", "4i", 0.124, 0, 0.7731], ["Se", "4i", 0.3702, 0, 0.693]], "relaxed_in": "r²SCAN+rVV10", "starting_structure": "a calculated one from the Alexandria database"}, "ground_state": {"method": "r²SCAN+rVV10", "program": "our DFT code", "energy_above_hull_meV_per_atom": 78, "magnetic_order": "ferromagnetic", "kind_of_order_is_decided_in_this_method": false}, "notes_on_the_results": {"notes": ["The remaining notes are on the crystal's structure and ground state.", "The magnetic order is undecided, since the lowest states are too close to rank with confidence."]}, "run_times": {"this_property": ["Our DFT code, r²SCAN+rVV10 single point with Bader charges (6 atoms, 648 k-points, spin-polarised): 37 s on 16 vCPUs (AMD EPYC)."]}}